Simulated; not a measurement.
{"series": "on several surfaces: SiH(NMe₂)₃ binds at X–H and loses NMe₂ as HNMe₂", "what_changes": "the surface", "about": "These values are gathered from the members' own records, and the series may have further members that aren't given here. A pair of members is compared in the methods that have both. The methods disagree on it if two put it in opposite orders, each by more than any stated margin, and it's otherwise too close to tell if one is within that margin. Signs are counted likewise. A percentage is null where the mean size is within the margin. Agreement between methods doesn't show that they're right.", "quantities": [{"quantity": "the barrier from the lowest earlier minimum on the surface to the saddle, in eV", "methods_and_checks": [{"for": ["Si(100)-(2×1), with one NH₂ and one H on each dimer, and every NH₂ on the same side of the row", "Si(100)-(2×1), with one OH and one H on each dimer, and every OH on the same side of the row", "α-cristobalite SiO₂(101) with 4.9 NH₂ per nm²"], "about": "Plane-wave PAW DFT on slabs in VASP 6.6.1, with no zero-point terms. A learned potential proposed the structures, r²SCAN+rVV10 converged them, and any other method is a single point on those. This sort of step missed our check against measurements. Against 4 measured apparent activation energies, of silanes with silica's OH and of water with Al–CH₃, with zero-point terms added, r²SCAN+rVV10 was off by 0.27 eV on average (31% of their mean size), and too low in 2. On the same structures the error was 0.26 eV (30%) in HSE06-D3(BJ), 0.28 eV (33%) in rev-vdW-DF2, 0.48 eV (56%) in RPBE. Of 5 differences over 0.3 eV between those cases, r²SCAN+rVV10 had the right sign in 3, and was off by 0.45 eV (55%) on average. One reference was measured in supercritical CO₂, and one is our slope through two measured rates. No barrier of a metal precursor, or on a nitride, was checked. As a rough test of energies, one molecule's ligand exchanges in r²SCAN+rVV10 released this share of a whole cycle's measured heat, which includes the film's condensation: 72% for Al₂O₃. These checks, and any counts of repeated searches, are from calculations in our DFT code, another code. On our DFT code's structures for 81 cases, VASP's barriers and energies differed from that code's by a mean 0.016 eV in r²SCAN+rVV10 (1.4% of their mean size), by 0.009 eV or less in HSE06-D3(BJ) and RPBE (under 1%), and by 0.031 eV in rev-vdW-DF2 (3%). In the 38 quickest of 64 cases that were repeated whole, r²SCAN+rVV10's values differed by a median 0.013 eV (1%). But three of those searches ended with another path or site, and had values up to fourfold, or 1.5 eV, apart. RPBE has no dispersion term, so can put a state that dispersion binds, as it does a large adsorbed molecule, far too high. The methods' agreement is therefore also counted without it. A value “on a cluster” is a hybrid's on the slab, corrected to the named method on a cluster that is cut from it, and so isn't independent of that hybrid's."}, {"for": ["Si(111), with one H on each top Si atom"], "about": "Plane-wave PAW DFT on slabs in VASP 6.6.1, with no zero-point terms. A learned potential proposed the structures, r²SCAN+rVV10 converged them, and any other method is a single point on those. This sort of step hasn't been checked against measurements. Where 17 of our saddles' energies from the gas were set against experiments, mostly for small molecules on silicon and metals, r²SCAN+rVV10 was off by 0.38 eV on average (70% of their mean size), and too low in 16. On the same structures the error was 0.30 eV (55%) in rev-vdW-DF2, 0.28 eV (51%) in RPBE. These checks, and any counts of repeated searches, are from calculations in our DFT code, another code. On our DFT code's structures for 81 cases, VASP's barriers and energies differed from that code's by a mean 0.016 eV in r²SCAN+rVV10 (1.4% of their mean size), by 0.009 eV or less in HSE06-D3(BJ) and RPBE (under 1%), and by 0.031 eV in rev-vdW-DF2 (3%). In the 38 quickest of 64 cases that were repeated whole, r²SCAN+rVV10's values differed by a median 0.013 eV (1%). But three of those searches ended with another path or site, and had values up to fourfold, or 1.5 eV, apart. RPBE has no dispersion term, so can put a state that dispersion binds, as it does a large adsorbed molecule, far too high. The methods' agreement is therefore also counted without it. A value “on a cluster” is a hybrid's on the slab, corrected to the named method on a cluster that is cut from it, and so isn't independent of that hybrid's."}, {"for": ["amorphous InGaZnO₄ with 6.9 OH per nm²", "hydroxylated monoclinic HfO₂(-111), with 2.3 terminal OH and 2.3 bridging OH per nm²", "hydroxylated monoclinic HfO₂(001), with 7.6 bridging OH per nm²", "hydroxylated β-Ga₂O₃(010), with 5.8 terminal OH and 5.8 bridging OH per nm²"], "about": "Plane-wave PAW DFT on slabs in VASP 6.6.1, with no zero-point terms. A learned potential proposed the structures, r²SCAN+rVV10 converged them, and any other method is a single point on those. This sort of step missed our check against measurements. Against 4 measured apparent activation energies, of silanes with silica's OH and of water with Al–CH₃, with zero-point terms added, r²SCAN+rVV10 was off by 0.27 eV on average (31% of their mean size), and too low in 2. On the same structures the error was 0.26 eV (30%) in HSE06-D3(BJ), 0.28 eV (33%) in rev-vdW-DF2, 0.48 eV (56%) in RPBE. Of 5 differences over 0.3 eV between those cases, r²SCAN+rVV10 had the right sign in 3, and was off by 0.45 eV (55%) on average. One reference was measured in supercritical CO₂, and one is our slope through two measured rates. No barrier of a metal precursor, or on a nitride, was checked. As a rough test of energies, one molecule's ligand exchanges in r²SCAN+rVV10 released this share of a whole cycle's measured heat, which includes the film's condensation: 72% for Al₂O₃. These checks, and any counts of repeated searches, are from calculations in our DFT code, another code. On our DFT code's structures for 81 cases, VASP's barriers and energies differed from that code's by a mean 0.016 eV in r²SCAN+rVV10 (1.4% of their mean size), by 0.009 eV or less in HSE06-D3(BJ) and RPBE (under 1%), and by 0.031 eV in rev-vdW-DF2 (3%). In the 38 quickest of 64 cases that were repeated whole, r²SCAN+rVV10's values differed by a median 0.013 eV (1%). But three of those searches ended with another path or site, and had values up to fourfold, or 1.5 eV, apart. RPBE has no dispersion term, so can put a state that dispersion binds, as it does a large adsorbed molecule, far too high. The methods' agreement is therefore also counted without it."}], "members": [{"member": "Si(100)-(2×1), with one NH₂ and one H on each dimer, and every NH₂ on the same side of the row", "r²SCAN+rVV10": 1.22, "HSE06-D3(BJ)": 1.28, "rev-vdW-DF2": 1.14, "RPBE": 1.33, "ωB97M-V on a cluster": 1.32}, {"member": "Si(100)-(2×1), with one OH and one H on each dimer, and every OH on the same side of the row", "r²SCAN+rVV10": 0.37, "HSE06-D3(BJ)": 0.41, "rev-vdW-DF2": 0.32, "RPBE": 0.23, "ωB97M-V on a cluster": 0.38}, {"member": "Si(111), with one H on each top Si atom", "note": "Only a part of the step has a saddle."}, {"member": "amorphous InGaZnO₄ with 6.9 OH per nm²", "note": "It lies at whichever site of one amorphous patch its own search chose, so a difference from another member can be that of their sites.", "r²SCAN+rVV10": 0.66, "HSE06-D3(BJ)": 0.68, "rev-vdW-DF2": 0.55, "RPBE": 0.02}, {"member": "hydroxylated monoclinic HfO₂(-111), with 2.3 terminal OH and 2.3 bridging OH per nm²", "note": "Its own record lists a doubt.", "r²SCAN+rVV10": 0.44, "HSE06-D3(BJ)": 0.46, "rev-vdW-DF2": 0.48, "RPBE": 1.17}, {"member": "hydroxylated monoclinic HfO₂(001), with 7.6 bridging OH per nm²", "note": "Its own record lists a doubt. Its largest rise ends at a product far above its lowest.", "r²SCAN+rVV10": 0.21, "HSE06-D3(BJ)": 0.22, "rev-vdW-DF2": 0.23, "RPBE": 0.64}, {"member": "hydroxylated β-Ga₂O₃(010), with 5.8 terminal OH and 5.8 bridging OH per nm²", "note": "Its own record lists a doubt.", "r²SCAN+rVV10": 0.43, "HSE06-D3(BJ)": 0.45, "rev-vdW-DF2": 0.34, "RPBE": 0.13}, {"member": "α-cristobalite SiO₂(101) with 4.9 NH₂ per nm²", "r²SCAN+rVV10": 1.51, "HSE06-D3(BJ)": 1.56, "rev-vdW-DF2": 1.43, "RPBE": 1.65, "ωB97M-V on a cluster": 1.63}], "agreement": {"margin": 0.03, "all methods but RPBE and ωB97M-V on a cluster": {"on_each_member's_sign": {"agree": 7, "disagree": 0}, "on_each_pair's_order": {"agree": 19, "disagree": 0, "too_close_to_tell": 2}}, "all methods": {"on_each_member's_sign": {"agree": 6, "disagree": 0, "too_close_to_tell": 1}, "on_each_pair's_order": {"agree": 13, "disagree": 7, "too_close_to_tell": 1}}, "HSE06-D3(BJ) against r²SCAN+rVV10": {"on_each_member's_sign": {"agree": 7, "disagree": 0}, "on_each_pair's_order": {"agree": 20, "disagree": 0, "too_close_to_tell": 1}, "mean_difference": 0.0314, "mean_absolute_difference_as_percent_of_the_mean_size": 4.5, "mean_absolute_difference_in_changes_between_members_as_percent_of_their_mean_size": 3.9}, "rev-vdW-DF2 against r²SCAN+rVV10": {"on_each_member's_sign": {"agree": 7, "disagree": 0}, "on_each_pair's_order": {"agree": 19, "disagree": 0, "too_close_to_tell": 2}, "mean_difference": -0.05, "mean_absolute_difference_as_percent_of_the_mean_size": 9.7, "mean_absolute_difference_in_changes_between_members_as_percent_of_their_mean_size": 12.0}, "RPBE against r²SCAN+rVV10": {"on_each_member's_sign": {"agree": 6, "disagree": 0, "too_close_to_tell": 1}, "on_each_pair's_order": {"agree": 13, "disagree": 7, "too_close_to_tell": 1}, "mean_difference": 0.0471, "mean_absolute_difference_as_percent_of_the_mean_size": 51.4, "mean_absolute_difference_in_changes_between_members_as_percent_of_their_mean_size": 100.3}, "ωB97M-V on a cluster against r²SCAN+rVV10": {"on_each_member's_sign": {"agree": 3, "disagree": 0}, "on_each_pair's_order": {"agree": 3, "disagree": 0}, "mean_difference": 0.0767, "mean_absolute_difference_as_percent_of_the_mean_size": 7.4, "mean_absolute_difference_in_changes_between_members_as_percent_of_their_mean_size": 9.6}}}, {"quantity": "the largest rise on the whole way from the reactants to the products, any desorption included, in eV", "methods_and_checks": [{"for": ["Si(100)-(2×1), with one NH₂ and one H on each dimer, and every NH₂ on the same side of the row", "Si(100)-(2×1), with one OH and one H on each dimer, and every OH on the same side of the row", "α-cristobalite SiO₂(101) with 4.9 NH₂ per nm²"], "about": "Plane-wave PAW DFT on slabs in VASP 6.6.1, with no zero-point terms. A learned potential proposed the structures, r²SCAN+rVV10 converged them, and any other method is a single point on those. This sort of step missed our check against measurements. Against 4 measured apparent activation energies, of silanes with silica's OH and of water with Al–CH₃, with zero-point terms added, r²SCAN+rVV10 was off by 0.27 eV on average (31% of their mean size), and too low in 2. On the same structures the error was 0.26 eV (30%) in HSE06-D3(BJ), 0.28 eV (33%) in rev-vdW-DF2, 0.48 eV (56%) in RPBE. Of 5 differences over 0.3 eV between those cases, r²SCAN+rVV10 had the right sign in 3, and was off by 0.45 eV (55%) on average. One reference was measured in supercritical CO₂, and one is our slope through two measured rates. No barrier of a metal precursor, or on a nitride, was checked. As a rough test of energies, one molecule's ligand exchanges in r²SCAN+rVV10 released this share of a whole cycle's measured heat, which includes the film's condensation: 72% for Al₂O₃. These checks, and any counts of repeated searches, are from calculations in our DFT code, another code. On our DFT code's structures for 81 cases, VASP's barriers and energies differed from that code's by a mean 0.016 eV in r²SCAN+rVV10 (1.4% of their mean size), by 0.009 eV or less in HSE06-D3(BJ) and RPBE (under 1%), and by 0.031 eV in rev-vdW-DF2 (3%). In the 38 quickest of 64 cases that were repeated whole, r²SCAN+rVV10's values differed by a median 0.013 eV (1%). But three of those searches ended with another path or site, and had values up to fourfold, or 1.5 eV, apart. RPBE has no dispersion term, so can put a state that dispersion binds, as it does a large adsorbed molecule, far too high. The methods' agreement is therefore also counted without it. A value “on a cluster” is a hybrid's on the slab, corrected to the named method on a cluster that is cut from it, and so isn't independent of that hybrid's."}, {"for": ["Si(111), with one H on each top Si atom"], "about": "Plane-wave PAW DFT on slabs in VASP 6.6.1, with no zero-point terms. A learned potential proposed the structures, r²SCAN+rVV10 converged them, and any other method is a single point on those. This sort of step hasn't been checked against measurements. Where 17 of our saddles' energies from the gas were set against experiments, mostly for small molecules on silicon and metals, r²SCAN+rVV10 was off by 0.38 eV on average (70% of their mean size), and too low in 16. On the same structures the error was 0.30 eV (55%) in rev-vdW-DF2, 0.28 eV (51%) in RPBE. These checks, and any counts of repeated searches, are from calculations in our DFT code, another code. On our DFT code's structures for 81 cases, VASP's barriers and energies differed from that code's by a mean 0.016 eV in r²SCAN+rVV10 (1.4% of their mean size), by 0.009 eV or less in HSE06-D3(BJ) and RPBE (under 1%), and by 0.031 eV in rev-vdW-DF2 (3%). In the 38 quickest of 64 cases that were repeated whole, r²SCAN+rVV10's values differed by a median 0.013 eV (1%). But three of those searches ended with another path or site, and had values up to fourfold, or 1.5 eV, apart. RPBE has no dispersion term, so can put a state that dispersion binds, as it does a large adsorbed molecule, far too high. The methods' agreement is therefore also counted without it. A value “on a cluster” is a hybrid's on the slab, corrected to the named method on a cluster that is cut from it, and so isn't independent of that hybrid's."}, {"for": ["amorphous InGaZnO₄ with 6.9 OH per nm²", "hydroxylated monoclinic HfO₂(-111), with 2.3 terminal OH and 2.3 bridging OH per nm²", "hydroxylated monoclinic HfO₂(001), with 7.6 bridging OH per nm²", "hydroxylated β-Ga₂O₃(010), with 5.8 terminal OH and 5.8 bridging OH per nm²"], "about": "Plane-wave PAW DFT on slabs in VASP 6.6.1, with no zero-point terms. A learned potential proposed the structures, r²SCAN+rVV10 converged them, and any other method is a single point on those. This sort of step missed our check against measurements. Against 4 measured apparent activation energies, of silanes with silica's OH and of water with Al–CH₃, with zero-point terms added, r²SCAN+rVV10 was off by 0.27 eV on average (31% of their mean size), and too low in 2. On the same structures the error was 0.26 eV (30%) in HSE06-D3(BJ), 0.28 eV (33%) in rev-vdW-DF2, 0.48 eV (56%) in RPBE. Of 5 differences over 0.3 eV between those cases, r²SCAN+rVV10 had the right sign in 3, and was off by 0.45 eV (55%) on average. One reference was measured in supercritical CO₂, and one is our slope through two measured rates. No barrier of a metal precursor, or on a nitride, was checked. As a rough test of energies, one molecule's ligand exchanges in r²SCAN+rVV10 released this share of a whole cycle's measured heat, which includes the film's condensation: 72% for Al₂O₃. These checks, and any counts of repeated searches, are from calculations in our DFT code, another code. On our DFT code's structures for 81 cases, VASP's barriers and energies differed from that code's by a mean 0.016 eV in r²SCAN+rVV10 (1.4% of their mean size), by 0.009 eV or less in HSE06-D3(BJ) and RPBE (under 1%), and by 0.031 eV in rev-vdW-DF2 (3%). In the 38 quickest of 64 cases that were repeated whole, r²SCAN+rVV10's values differed by a median 0.013 eV (1%). But three of those searches ended with another path or site, and had values up to fourfold, or 1.5 eV, apart. RPBE has no dispersion term, so can put a state that dispersion binds, as it does a large adsorbed molecule, far too high. The methods' agreement is therefore also counted without it."}], "members": [{"member": "Si(100)-(2×1), with one NH₂ and one H on each dimer, and every NH₂ on the same side of the row", "r²SCAN+rVV10": 1.22, "HSE06-D3(BJ)": 1.28, "rev-vdW-DF2": 1.14, "RPBE": 1.76, "ωB97M-V on a cluster": 1.32}, {"member": "Si(100)-(2×1), with one OH and one H on each dimer, and every OH on the same side of the row", "r²SCAN+rVV10": 0.42, "HSE06-D3(BJ)": 0.44, "rev-vdW-DF2": 0.42, "RPBE": 0.84, "ωB97M-V on a cluster": 0.43}, {"member": "Si(111), with one H on each top Si atom", "note": "Its own record lists a doubt. One of its bonds parts where no saddle was located, so its value may be too low.", "r²SCAN+rVV10": 1.32, "HSE06-D3(BJ)": 1.28, "rev-vdW-DF2": 1.2, "RPBE": 2.2, "ωB97M-V on a cluster": 1.46}, {"member": "amorphous InGaZnO₄ with 6.9 OH per nm²", "note": "It lies at whichever site of one amorphous patch its own search chose, so a difference from another member can be that of their sites.", "r²SCAN+rVV10": 0.9, "HSE06-D3(BJ)": 0.88, "rev-vdW-DF2": 0.86, "RPBE": 0.99}, {"member": "hydroxylated monoclinic HfO₂(-111), with 2.3 terminal OH and 2.3 bridging OH per nm²", "note": "Its own record lists a doubt.", "r²SCAN+rVV10": 0.44, "HSE06-D3(BJ)": 0.46, "rev-vdW-DF2": 0.48, "RPBE": 1.98}, {"member": "hydroxylated monoclinic HfO₂(001), with 7.6 bridging OH per nm²", "note": "Its own record lists a doubt. Its largest rise ends at a product far above its lowest.", "r²SCAN+rVV10": 1.35, "HSE06-D3(BJ)": 1.27, "rev-vdW-DF2": 1.31, "RPBE": 1.29}, {"member": "hydroxylated β-Ga₂O₃(010), with 5.8 terminal OH and 5.8 bridging OH per nm²", "note": "Its own record lists a doubt.", "r²SCAN+rVV10": 0.43, "HSE06-D3(BJ)": 0.45, "rev-vdW-DF2": 0.34, "RPBE": 0.98}, {"member": "α-cristobalite SiO₂(101) with 4.9 NH₂ per nm²", "r²SCAN+rVV10": 1.51, "HSE06-D3(BJ)": 1.56, "rev-vdW-DF2": 1.43, "RPBE": 2.14, "ωB97M-V on a cluster": 1.63}], "agreement": {"margin": 0.03, "all methods but RPBE and ωB97M-V on a cluster": {"on_each_member's_sign": {"agree": 8, "disagree": 0}, "on_each_pair's_order": {"agree": 22, "disagree": 0, "too_close_to_tell": 6}}, "all methods": {"on_each_member's_sign": {"agree": 8, "disagree": 0}, "on_each_pair's_order": {"agree": 17, "disagree": 7, "too_close_to_tell": 4}}, "HSE06-D3(BJ) against r²SCAN+rVV10": {"on_each_member's_sign": {"agree": 8, "disagree": 0}, "on_each_pair's_order": {"agree": 22, "disagree": 0, "too_close_to_tell": 6}, "mean_difference": 0.00375, "mean_absolute_difference_as_percent_of_the_mean_size": 4.1, "mean_absolute_difference_in_changes_between_members_as_percent_of_their_mean_size": 10.2}, "rev-vdW-DF2 against r²SCAN+rVV10": {"on_each_member's_sign": {"agree": 8, "disagree": 0}, "on_each_pair's_order": {"agree": 24, "disagree": 0, "too_close_to_tell": 4}, "mean_difference": -0.0513, "mean_absolute_difference_as_percent_of_the_mean_size": 6.5, "mean_absolute_difference_in_changes_between_members_as_percent_of_their_mean_size": 11.4}, "RPBE against r²SCAN+rVV10": {"on_each_member's_sign": {"agree": 8, "disagree": 0}, "on_each_pair's_order": {"agree": 18, "disagree": 5, "too_close_to_tell": 5}, "mean_difference": 0.574, "mean_absolute_difference_as_percent_of_the_mean_size": 62.1, "mean_absolute_difference_in_changes_between_members_as_percent_of_their_mean_size": 103.9}, "ωB97M-V on a cluster against r²SCAN+rVV10": {"on_each_member's_sign": {"agree": 4, "disagree": 0}, "on_each_pair's_order": {"agree": 6, "disagree": 0}, "mean_difference": 0.0925, "mean_absolute_difference_as_percent_of_the_mean_size": 8.3, "mean_absolute_difference_in_changes_between_members_as_percent_of_their_mean_size": 12.2}}}, {"quantity": "the saddle's energy from the gas, in eV", "methods_and_checks": [{"for": ["Si(100)-(2×1), with one NH₂ and one H on each dimer, and every NH₂ on the same side of the row", "Si(100)-(2×1), with one OH and one H on each dimer, and every OH on the same side of the row", "α-cristobalite SiO₂(101) with 4.9 NH₂ per nm²"], "about": "Plane-wave PAW DFT on slabs in VASP 6.6.1, with no zero-point terms. A learned potential proposed the structures, r²SCAN+rVV10 converged them, and any other method is a single point on those. This sort of step missed our check against measurements. Against 4 measured apparent activation energies, of silanes with silica's OH and of water with Al–CH₃, with zero-point terms added, r²SCAN+rVV10 was off by 0.27 eV on average (31% of their mean size), and too low in 2. On the same structures the error was 0.26 eV (30%) in HSE06-D3(BJ), 0.28 eV (33%) in rev-vdW-DF2, 0.48 eV (56%) in RPBE. Of 5 differences over 0.3 eV between those cases, r²SCAN+rVV10 had the right sign in 3, and was off by 0.45 eV (55%) on average. One reference was measured in supercritical CO₂, and one is our slope through two measured rates. No barrier of a metal precursor, or on a nitride, was checked. As a rough test of energies, one molecule's ligand exchanges in r²SCAN+rVV10 released this share of a whole cycle's measured heat, which includes the film's condensation: 72% for Al₂O₃. These checks, and any counts of repeated searches, are from calculations in our DFT code, another code. On our DFT code's structures for 81 cases, VASP's barriers and energies differed from that code's by a mean 0.016 eV in r²SCAN+rVV10 (1.4% of their mean size), by 0.009 eV or less in HSE06-D3(BJ) and RPBE (under 1%), and by 0.031 eV in rev-vdW-DF2 (3%). In the 38 quickest of 64 cases that were repeated whole, r²SCAN+rVV10's values differed by a median 0.013 eV (1%). But three of those searches ended with another path or site, and had values up to fourfold, or 1.5 eV, apart. RPBE has no dispersion term, so can put a state that dispersion binds, as it does a large adsorbed molecule, far too high. The methods' agreement is therefore also counted without it. A value “on a cluster” is a hybrid's on the slab, corrected to the named method on a cluster that is cut from it, and so isn't independent of that hybrid's."}, {"for": ["Si(111), with one H on each top Si atom"], "about": "Plane-wave PAW DFT on slabs in VASP 6.6.1, with no zero-point terms. A learned potential proposed the structures, r²SCAN+rVV10 converged them, and any other method is a single point on those. This sort of step hasn't been checked against measurements. Where 17 of our saddles' energies from the gas were set against experiments, mostly for small molecules on silicon and metals, r²SCAN+rVV10 was off by 0.38 eV on average (70% of their mean size), and too low in 16. On the same structures the error was 0.30 eV (55%) in rev-vdW-DF2, 0.28 eV (51%) in RPBE. These checks, and any counts of repeated searches, are from calculations in our DFT code, another code. On our DFT code's structures for 81 cases, VASP's barriers and energies differed from that code's by a mean 0.016 eV in r²SCAN+rVV10 (1.4% of their mean size), by 0.009 eV or less in HSE06-D3(BJ) and RPBE (under 1%), and by 0.031 eV in rev-vdW-DF2 (3%). In the 38 quickest of 64 cases that were repeated whole, r²SCAN+rVV10's values differed by a median 0.013 eV (1%). But three of those searches ended with another path or site, and had values up to fourfold, or 1.5 eV, apart. RPBE has no dispersion term, so can put a state that dispersion binds, as it does a large adsorbed molecule, far too high. The methods' agreement is therefore also counted without it. A value “on a cluster” is a hybrid's on the slab, corrected to the named method on a cluster that is cut from it, and so isn't independent of that hybrid's."}, {"for": ["amorphous InGaZnO₄ with 6.9 OH per nm²", "hydroxylated monoclinic HfO₂(-111), with 2.3 terminal OH and 2.3 bridging OH per nm²", "hydroxylated monoclinic HfO₂(001), with 7.6 bridging OH per nm²", "hydroxylated β-Ga₂O₃(010), with 5.8 terminal OH and 5.8 bridging OH per nm²"], "about": "Plane-wave PAW DFT on slabs in VASP 6.6.1, with no zero-point terms. A learned potential proposed the structures, r²SCAN+rVV10 converged them, and any other method is a single point on those. This sort of step missed our check against measurements. Against 4 measured apparent activation energies, of silanes with silica's OH and of water with Al–CH₃, with zero-point terms added, r²SCAN+rVV10 was off by 0.27 eV on average (31% of their mean size), and too low in 2. On the same structures the error was 0.26 eV (30%) in HSE06-D3(BJ), 0.28 eV (33%) in rev-vdW-DF2, 0.48 eV (56%) in RPBE. Of 5 differences over 0.3 eV between those cases, r²SCAN+rVV10 had the right sign in 3, and was off by 0.45 eV (55%) on average. One reference was measured in supercritical CO₂, and one is our slope through two measured rates. No barrier of a metal precursor, or on a nitride, was checked. As a rough test of energies, one molecule's ligand exchanges in r²SCAN+rVV10 released this share of a whole cycle's measured heat, which includes the film's condensation: 72% for Al₂O₃. These checks, and any counts of repeated searches, are from calculations in our DFT code, another code. On our DFT code's structures for 81 cases, VASP's barriers and energies differed from that code's by a mean 0.016 eV in r²SCAN+rVV10 (1.4% of their mean size), by 0.009 eV or less in HSE06-D3(BJ) and RPBE (under 1%), and by 0.031 eV in rev-vdW-DF2 (3%). In the 38 quickest of 64 cases that were repeated whole, r²SCAN+rVV10's values differed by a median 0.013 eV (1%). But three of those searches ended with another path or site, and had values up to fourfold, or 1.5 eV, apart. RPBE has no dispersion term, so can put a state that dispersion binds, as it does a large adsorbed molecule, far too high. The methods' agreement is therefore also counted without it."}], "members": [{"member": "Si(100)-(2×1), with one NH₂ and one H on each dimer, and every NH₂ on the same side of the row", "r²SCAN+rVV10": 0.58, "HSE06-D3(BJ)": 0.6, "rev-vdW-DF2": 0.54, "RPBE": 1.76, "ωB97M-V on a cluster": 0.66}, {"member": "Si(100)-(2×1), with one OH and one H on each dimer, and every OH on the same side of the row", "r²SCAN+rVV10": -0.45, "HSE06-D3(BJ)": -0.41, "rev-vdW-DF2": -0.47, "RPBE": 0.84, "ωB97M-V on a cluster": -0.42}, {"member": "Si(111), with one H on each top Si atom", "note": "Only a part of the step has a saddle."}, {"member": "amorphous InGaZnO₄ with 6.9 OH per nm²", "note": "It lies at whichever site of one amorphous patch its own search chose, so a difference from another member can be that of their sites.", "r²SCAN+rVV10": -0.6, "HSE06-D3(BJ)": -0.49, "rev-vdW-DF2": -0.5, "RPBE": 0.99}, {"member": "hydroxylated monoclinic HfO₂(-111), with 2.3 terminal OH and 2.3 bridging OH per nm²", "note": "Its own record lists a doubt.", "r²SCAN+rVV10": -0.87, "HSE06-D3(BJ)": -0.94, "rev-vdW-DF2": -0.62, "RPBE": 1.98}, {"member": "hydroxylated monoclinic HfO₂(001), with 7.6 bridging OH per nm²", "note": "Its own record lists a doubt. Its largest rise ends at a product far above its lowest.", "r²SCAN+rVV10": -0.93, "HSE06-D3(BJ)": -1.02, "rev-vdW-DF2": -0.75, "RPBE": 1.28}, {"member": "hydroxylated β-Ga₂O₃(010), with 5.8 terminal OH and 5.8 bridging OH per nm²", "note": "Its own record lists a doubt.", "r²SCAN+rVV10": -0.64, "HSE06-D3(BJ)": -0.54, "rev-vdW-DF2": -0.56, "RPBE": 0.67}, {"member": "α-cristobalite SiO₂(101) with 4.9 NH₂ per nm²", "r²SCAN+rVV10": 0.65, "HSE06-D3(BJ)": 0.67, "rev-vdW-DF2": 0.65, "RPBE": 2.14, "ωB97M-V on a cluster": 0.73}], "agreement": {"margin": 0.03, "all methods but RPBE and ωB97M-V on a cluster": {"on_each_member's_sign": {"agree": 7, "disagree": 0}, "on_each_pair's_order": {"agree": 20, "disagree": 0, "too_close_to_tell": 1}}, "all methods": {"on_each_member's_sign": {"agree": 2, "disagree": 5}, "on_each_pair's_order": {"agree": 13, "disagree": 8}}, "HSE06-D3(BJ) against r²SCAN+rVV10": {"on_each_member's_sign": {"agree": 7, "disagree": 0}, "on_each_pair's_order": {"agree": 21, "disagree": 0}, "mean_difference": 0.0186, "mean_absolute_difference_as_percent_of_the_mean_size": 9.5, "mean_absolute_difference_in_changes_between_members_as_percent_of_their_mean_size": 12.3}, "rev-vdW-DF2 against r²SCAN+rVV10": {"on_each_member's_sign": {"agree": 7, "disagree": 0}, "on_each_pair's_order": {"agree": 20, "disagree": 0, "too_close_to_tell": 1}, "mean_difference": 0.0786, "mean_absolute_difference_as_percent_of_the_mean_size": 14.2, "mean_absolute_difference_in_changes_between_members_as_percent_of_their_mean_size": 17.5}, "RPBE against r²SCAN+rVV10": {"on_each_member's_sign": {"agree": 2, "disagree": 5}, "on_each_pair's_order": {"agree": 13, "disagree": 8}, "mean_difference": 1.7, "mean_absolute_difference_as_percent_of_the_mean_size": 252.5, "mean_absolute_difference_in_changes_between_members_as_percent_of_their_mean_size": 91.1}, "ωB97M-V on a cluster against r²SCAN+rVV10": {"on_each_member's_sign": {"agree": 3, "disagree": 0}, "on_each_pair's_order": {"agree": 3, "disagree": 0}, "mean_difference": 0.0633, "mean_absolute_difference_as_percent_of_the_mean_size": 11.3, "mean_absolute_difference_in_changes_between_members_as_percent_of_their_mean_size": 4.5}}}, {"quantity": "the adsorption energy, in eV", "methods_and_checks": [{"for": ["Si(100)-(2×1), with one NH₂ and one H on each dimer, and every NH₂ on the same side of the row", "Si(100)-(2×1), with one OH and one H on each dimer, and every OH on the same side of the row", "α-cristobalite SiO₂(101) with 4.9 NH₂ per nm²"], "about": "Plane-wave PAW DFT on slabs in VASP 6.6.1, with no zero-point terms. A learned potential proposed the structures, r²SCAN+rVV10 converged them, and any other method is a single point on those. This sort of step missed our check against measurements. Against 4 measured apparent activation energies, of silanes with silica's OH and of water with Al–CH₃, with zero-point terms added, r²SCAN+rVV10 was off by 0.27 eV on average (31% of their mean size), and too low in 2. On the same structures the error was 0.26 eV (30%) in HSE06-D3(BJ), 0.28 eV (33%) in rev-vdW-DF2, 0.48 eV (56%) in RPBE. Of 5 differences over 0.3 eV between those cases, r²SCAN+rVV10 had the right sign in 3, and was off by 0.45 eV (55%) on average. One reference was measured in supercritical CO₂, and one is our slope through two measured rates. No barrier of a metal precursor, or on a nitride, was checked. As a rough test of energies, one molecule's ligand exchanges in r²SCAN+rVV10 released this share of a whole cycle's measured heat, which includes the film's condensation: 72% for Al₂O₃. These checks, and any counts of repeated searches, are from calculations in our DFT code, another code. On our DFT code's structures for 81 cases, VASP's barriers and energies differed from that code's by a mean 0.016 eV in r²SCAN+rVV10 (1.4% of their mean size), by 0.009 eV or less in HSE06-D3(BJ) and RPBE (under 1%), and by 0.031 eV in rev-vdW-DF2 (3%). In the 38 quickest of 64 cases that were repeated whole, r²SCAN+rVV10's values differed by a median 0.013 eV (1%). But three of those searches ended with another path or site, and had values up to fourfold, or 1.5 eV, apart. RPBE has no dispersion term, so can put a state that dispersion binds, as it does a large adsorbed molecule, far too high. The methods' agreement is therefore also counted without it. A value “on a cluster” is a hybrid's on the slab, corrected to the named method on a cluster that is cut from it, and so isn't independent of that hybrid's."}, {"for": ["Si(111), with one H on each top Si atom"], "about": "Plane-wave PAW DFT on slabs in VASP 6.6.1, with no zero-point terms. A learned potential proposed the structures, r²SCAN+rVV10 converged them, and any other method is a single point on those. This sort of step hasn't been checked against measurements. Where 17 of our saddles' energies from the gas were set against experiments, mostly for small molecules on silicon and metals, r²SCAN+rVV10 was off by 0.38 eV on average (70% of their mean size), and too low in 16. On the same structures the error was 0.30 eV (55%) in rev-vdW-DF2, 0.28 eV (51%) in RPBE. These checks, and any counts of repeated searches, are from calculations in our DFT code, another code. On our DFT code's structures for 81 cases, VASP's barriers and energies differed from that code's by a mean 0.016 eV in r²SCAN+rVV10 (1.4% of their mean size), by 0.009 eV or less in HSE06-D3(BJ) and RPBE (under 1%), and by 0.031 eV in rev-vdW-DF2 (3%). In the 38 quickest of 64 cases that were repeated whole, r²SCAN+rVV10's values differed by a median 0.013 eV (1%). But three of those searches ended with another path or site, and had values up to fourfold, or 1.5 eV, apart. RPBE has no dispersion term, so can put a state that dispersion binds, as it does a large adsorbed molecule, far too high. The methods' agreement is therefore also counted without it. A value “on a cluster” is a hybrid's on the slab, corrected to the named method on a cluster that is cut from it, and so isn't independent of that hybrid's."}, {"for": ["amorphous InGaZnO₄ with 6.9 OH per nm²", "hydroxylated monoclinic HfO₂(-111), with 2.3 terminal OH and 2.3 bridging OH per nm²", "hydroxylated monoclinic HfO₂(001), with 7.6 bridging OH per nm²", "hydroxylated β-Ga₂O₃(010), with 5.8 terminal OH and 5.8 bridging OH per nm²"], "about": "Plane-wave PAW DFT on slabs in VASP 6.6.1, with no zero-point terms. A learned potential proposed the structures, r²SCAN+rVV10 converged them, and any other method is a single point on those. This sort of step missed our check against measurements. Against 4 measured apparent activation energies, of silanes with silica's OH and of water with Al–CH₃, with zero-point terms added, r²SCAN+rVV10 was off by 0.27 eV on average (31% of their mean size), and too low in 2. On the same structures the error was 0.26 eV (30%) in HSE06-D3(BJ), 0.28 eV (33%) in rev-vdW-DF2, 0.48 eV (56%) in RPBE. Of 5 differences over 0.3 eV between those cases, r²SCAN+rVV10 had the right sign in 3, and was off by 0.45 eV (55%) on average. One reference was measured in supercritical CO₂, and one is our slope through two measured rates. No barrier of a metal precursor, or on a nitride, was checked. As a rough test of energies, one molecule's ligand exchanges in r²SCAN+rVV10 released this share of a whole cycle's measured heat, which includes the film's condensation: 72% for Al₂O₃. These checks, and any counts of repeated searches, are from calculations in our DFT code, another code. On our DFT code's structures for 81 cases, VASP's barriers and energies differed from that code's by a mean 0.016 eV in r²SCAN+rVV10 (1.4% of their mean size), by 0.009 eV or less in HSE06-D3(BJ) and RPBE (under 1%), and by 0.031 eV in rev-vdW-DF2 (3%). In the 38 quickest of 64 cases that were repeated whole, r²SCAN+rVV10's values differed by a median 0.013 eV (1%). But three of those searches ended with another path or site, and had values up to fourfold, or 1.5 eV, apart. RPBE has no dispersion term, so can put a state that dispersion binds, as it does a large adsorbed molecule, far too high. The methods' agreement is therefore also counted without it."}], "members": [{"member": "Si(100)-(2×1), with one NH₂ and one H on each dimer, and every NH₂ on the same side of the row", "r²SCAN+rVV10": -0.64, "HSE06-D3(BJ)": -0.68, "rev-vdW-DF2": -0.6, "RPBE": 0.44, "ωB97M-V on a cluster": -0.66}, {"member": "Si(100)-(2×1), with one OH and one H on each dimer, and every OH on the same side of the row", "r²SCAN+rVV10": -0.82, "HSE06-D3(BJ)": -0.82, "rev-vdW-DF2": -0.78, "RPBE": 0.62, "ωB97M-V on a cluster": -0.81}, {"member": "Si(111), with one H on each top Si atom", "note": "Its own record lists a doubt.", "r²SCAN+rVV10": -0.51, "HSE06-D3(BJ)": -0.66, "rev-vdW-DF2": -0.54, "RPBE": 0.45, "ωB97M-V on a cluster": -0.63}, {"member": "amorphous InGaZnO₄ with 6.9 OH per nm²", "note": "It lies at whichever site of one amorphous patch its own search chose, so a difference from another member can be that of their sites.", "r²SCAN+rVV10": -1.27, "HSE06-D3(BJ)": -1.17, "rev-vdW-DF2": -1.05, "RPBE": 0.97}, {"member": "hydroxylated monoclinic HfO₂(-111), with 2.3 terminal OH and 2.3 bridging OH per nm²", "note": "Its own record lists a doubt.", "r²SCAN+rVV10": -1.31, "HSE06-D3(BJ)": -1.4, "rev-vdW-DF2": -1.1, "RPBE": 0.81}, {"member": "hydroxylated monoclinic HfO₂(001), with 7.6 bridging OH per nm²", "note": "Its own record lists a doubt. Its largest rise ends at a product far above its lowest.", "r²SCAN+rVV10": -1.14, "HSE06-D3(BJ)": -1.24, "rev-vdW-DF2": -0.98, "RPBE": 0.64}, {"member": "hydroxylated β-Ga₂O₃(010), with 5.8 terminal OH and 5.8 bridging OH per nm²", "note": "Its own record lists a doubt.", "r²SCAN+rVV10": -1.07, "HSE06-D3(BJ)": -1.0, "rev-vdW-DF2": -0.9, "RPBE": 0.54}, {"member": "α-cristobalite SiO₂(101) with 4.9 NH₂ per nm²", "r²SCAN+rVV10": -0.86, "HSE06-D3(BJ)": -0.89, "rev-vdW-DF2": -0.77, "RPBE": 0.49, "ωB97M-V on a cluster": -0.89}], "agreement": {"margin": 0.03, "all methods but RPBE and ωB97M-V on a cluster": {"on_each_member's_sign": {"agree": 8, "disagree": 0}, "on_each_pair's_order": {"agree": 25, "disagree": 1, "too_close_to_tell": 2}}, "all methods": {"on_each_member's_sign": {"agree": 0, "disagree": 8}, "on_each_pair's_order": {"agree": 2, "disagree": 23, "too_close_to_tell": 3}}, "HSE06-D3(BJ) against r²SCAN+rVV10": {"on_each_member's_sign": {"agree": 8, "disagree": 0}, "on_each_pair's_order": {"agree": 26, "disagree": 1, "too_close_to_tell": 1}, "mean_difference": -0.03, "mean_absolute_difference_as_percent_of_the_mean_size": 7.6, "mean_absolute_difference_in_changes_between_members_as_percent_of_their_mean_size": 29.0}, "rev-vdW-DF2 against r²SCAN+rVV10": {"on_each_member's_sign": {"agree": 8, "disagree": 0}, "on_each_pair's_order": {"agree": 27, "disagree": 0, "too_close_to_tell": 1}, "mean_difference": 0.112, "mean_absolute_difference_as_percent_of_the_mean_size": 12.6, "mean_absolute_difference_in_changes_between_members_as_percent_of_their_mean_size": 30.8}, "RPBE against r²SCAN+rVV10": {"on_each_member's_sign": {"agree": 0, "disagree": 8}, "on_each_pair's_order": {"agree": 3, "disagree": 23, "too_close_to_tell": 2}, "mean_difference": 1.57, "mean_absolute_difference_as_percent_of_the_mean_size": 165.1, "mean_absolute_difference_in_changes_between_members_as_percent_of_their_mean_size": 157.5}, "ωB97M-V on a cluster against r²SCAN+rVV10": {"on_each_member's_sign": {"agree": 4, "disagree": 0}, "on_each_pair's_order": {"agree": 5, "disagree": 0, "too_close_to_tell": 1}, "mean_difference": -0.04, "mean_absolute_difference_as_percent_of_the_mean_size": 6.4, "mean_absolute_difference_in_changes_between_members_as_percent_of_their_mean_size": 32.5}}}, {"quantity": "the reaction energy, in eV", "methods_and_checks": [{"for": ["Si(100)-(2×1), with one NH₂ and one H on each dimer, and every NH₂ on the same side of the row", "Si(100)-(2×1), with one OH and one H on each dimer, and every OH on the same side of the row", "α-cristobalite SiO₂(101) with 4.9 NH₂ per nm²"], "about": "Plane-wave PAW DFT on slabs in VASP 6.6.1, with no zero-point terms. A learned potential proposed the structures, r²SCAN+rVV10 converged them, and any other method is a single point on those. This sort of step missed our check against measurements. Against 4 measured apparent activation energies, of silanes with silica's OH and of water with Al–CH₃, with zero-point terms added, r²SCAN+rVV10 was off by 0.27 eV on average (31% of their mean size), and too low in 2. On the same structures the error was 0.26 eV (30%) in HSE06-D3(BJ), 0.28 eV (33%) in rev-vdW-DF2, 0.48 eV (56%) in RPBE. Of 5 differences over 0.3 eV between those cases, r²SCAN+rVV10 had the right sign in 3, and was off by 0.45 eV (55%) on average. One reference was measured in supercritical CO₂, and one is our slope through two measured rates. No barrier of a metal precursor, or on a nitride, was checked. As a rough test of energies, one molecule's ligand exchanges in r²SCAN+rVV10 released this share of a whole cycle's measured heat, which includes the film's condensation: 72% for Al₂O₃. These checks, and any counts of repeated searches, are from calculations in our DFT code, another code. On our DFT code's structures for 81 cases, VASP's barriers and energies differed from that code's by a mean 0.016 eV in r²SCAN+rVV10 (1.4% of their mean size), by 0.009 eV or less in HSE06-D3(BJ) and RPBE (under 1%), and by 0.031 eV in rev-vdW-DF2 (3%). In the 38 quickest of 64 cases that were repeated whole, r²SCAN+rVV10's values differed by a median 0.013 eV (1%). But three of those searches ended with another path or site, and had values up to fourfold, or 1.5 eV, apart. RPBE has no dispersion term, so can put a state that dispersion binds, as it does a large adsorbed molecule, far too high. The methods' agreement is therefore also counted without it. A value “on a cluster” is a hybrid's on the slab, corrected to the named method on a cluster that is cut from it, and so isn't independent of that hybrid's."}, {"for": ["Si(111), with one H on each top Si atom"], "about": "Plane-wave PAW DFT on slabs in VASP 6.6.1, with no zero-point terms. A learned potential proposed the structures, r²SCAN+rVV10 converged them, and any other method is a single point on those. This sort of step hasn't been checked against measurements. Where 17 of our saddles' energies from the gas were set against experiments, mostly for small molecules on silicon and metals, r²SCAN+rVV10 was off by 0.38 eV on average (70% of their mean size), and too low in 16. On the same structures the error was 0.30 eV (55%) in rev-vdW-DF2, 0.28 eV (51%) in RPBE. These checks, and any counts of repeated searches, are from calculations in our DFT code, another code. On our DFT code's structures for 81 cases, VASP's barriers and energies differed from that code's by a mean 0.016 eV in r²SCAN+rVV10 (1.4% of their mean size), by 0.009 eV or less in HSE06-D3(BJ) and RPBE (under 1%), and by 0.031 eV in rev-vdW-DF2 (3%). In the 38 quickest of 64 cases that were repeated whole, r²SCAN+rVV10's values differed by a median 0.013 eV (1%). But three of those searches ended with another path or site, and had values up to fourfold, or 1.5 eV, apart. RPBE has no dispersion term, so can put a state that dispersion binds, as it does a large adsorbed molecule, far too high. The methods' agreement is therefore also counted without it. A value “on a cluster” is a hybrid's on the slab, corrected to the named method on a cluster that is cut from it, and so isn't independent of that hybrid's."}, {"for": ["amorphous InGaZnO₄ with 6.9 OH per nm²", "hydroxylated monoclinic HfO₂(-111), with 2.3 terminal OH and 2.3 bridging OH per nm²", "hydroxylated monoclinic HfO₂(001), with 7.6 bridging OH per nm²", "hydroxylated β-Ga₂O₃(010), with 5.8 terminal OH and 5.8 bridging OH per nm²"], "about": "Plane-wave PAW DFT on slabs in VASP 6.6.1, with no zero-point terms. A learned potential proposed the structures, r²SCAN+rVV10 converged them, and any other method is a single point on those. This sort of step missed our check against measurements. Against 4 measured apparent activation energies, of silanes with silica's OH and of water with Al–CH₃, with zero-point terms added, r²SCAN+rVV10 was off by 0.27 eV on average (31% of their mean size), and too low in 2. On the same structures the error was 0.26 eV (30%) in HSE06-D3(BJ), 0.28 eV (33%) in rev-vdW-DF2, 0.48 eV (56%) in RPBE. Of 5 differences over 0.3 eV between those cases, r²SCAN+rVV10 had the right sign in 3, and was off by 0.45 eV (55%) on average. One reference was measured in supercritical CO₂, and one is our slope through two measured rates. No barrier of a metal precursor, or on a nitride, was checked. As a rough test of energies, one molecule's ligand exchanges in r²SCAN+rVV10 released this share of a whole cycle's measured heat, which includes the film's condensation: 72% for Al₂O₃. These checks, and any counts of repeated searches, are from calculations in our DFT code, another code. On our DFT code's structures for 81 cases, VASP's barriers and energies differed from that code's by a mean 0.016 eV in r²SCAN+rVV10 (1.4% of their mean size), by 0.009 eV or less in HSE06-D3(BJ) and RPBE (under 1%), and by 0.031 eV in rev-vdW-DF2 (3%). In the 38 quickest of 64 cases that were repeated whole, r²SCAN+rVV10's values differed by a median 0.013 eV (1%). But three of those searches ended with another path or site, and had values up to fourfold, or 1.5 eV, apart. RPBE has no dispersion term, so can put a state that dispersion binds, as it does a large adsorbed molecule, far too high. The methods' agreement is therefore also counted without it."}], "members": [{"member": "Si(100)-(2×1), with one NH₂ and one H on each dimer, and every NH₂ on the same side of the row", "note": "In RPBE another of its products lies lower.", "r²SCAN+rVV10": -0.5, "HSE06-D3(BJ)": -0.59, "rev-vdW-DF2": -0.48, "RPBE": 0.22}, {"member": "Si(100)-(2×1), with one OH and one H on each dimer, and every OH on the same side of the row", "note": "In RPBE another of its products lies lower.", "r²SCAN+rVV10": -1.25, "HSE06-D3(BJ)": -1.29, "rev-vdW-DF2": -1.19, "RPBE": -0.5}, {"member": "Si(111), with one H on each top Si atom", "note": "Its own record lists a doubt.", "r²SCAN+rVV10": 0.3, "HSE06-D3(BJ)": 0.01, "rev-vdW-DF2": 0.17, "RPBE": 0.77, "ωB97M-V on a cluster": 0.26}, {"member": "amorphous InGaZnO₄ with 6.9 OH per nm²", "note": "It lies at whichever site of one amorphous patch its own search chose, so a difference from another member can be that of their sites.", "r²SCAN+rVV10": -1.51, "HSE06-D3(BJ)": -1.55, "rev-vdW-DF2": -1.33, "RPBE": -0.41}, {"member": "hydroxylated monoclinic HfO₂(-111), with 2.3 terminal OH and 2.3 bridging OH per nm²", "note": "Its own record lists a doubt.", "r²SCAN+rVV10": -1.76, "HSE06-D3(BJ)": -1.86, "rev-vdW-DF2": -1.53, "RPBE": -0.54}, {"member": "hydroxylated monoclinic HfO₂(001), with 7.6 bridging OH per nm²", "note": "Its own record lists a doubt. Its largest rise ends at a product far above its lowest.", "r²SCAN+rVV10": -1.42, "HSE06-D3(BJ)": -1.5, "rev-vdW-DF2": -1.21, "RPBE": -0.03}, {"member": "hydroxylated β-Ga₂O₃(010), with 5.8 terminal OH and 5.8 bridging OH per nm²", "note": "Its own record lists a doubt.", "r²SCAN+rVV10": -1.19, "HSE06-D3(BJ)": -1.19, "rev-vdW-DF2": -0.99, "RPBE": -0.22}, {"member": "α-cristobalite SiO₂(101) with 4.9 NH₂ per nm²", "r²SCAN+rVV10": -0.53, "HSE06-D3(BJ)": -0.6, "rev-vdW-DF2": -0.44, "RPBE": 0.16}], "agreement": {"margin": 0.03, "all methods but RPBE and ωB97M-V on a cluster": {"on_each_member's_sign": {"agree": 7, "disagree": 0, "too_close_to_tell": 1}, "on_each_pair's_order": {"agree": 26, "disagree": 0, "too_close_to_tell": 2}}, "all methods": {"on_each_member's_sign": {"agree": 4, "disagree": 2, "too_close_to_tell": 2}, "on_each_pair's_order": {"agree": 24, "disagree": 4}}, "HSE06-D3(BJ) against r²SCAN+rVV10": {"on_each_member's_sign": {"agree": 7, "disagree": 0, "too_close_to_tell": 1}, "on_each_pair's_order": {"agree": 27, "disagree": 0, "too_close_to_tell": 1}, "mean_difference": -0.0888, "mean_absolute_difference_as_percent_of_the_mean_size": 8.4, "mean_absolute_difference_in_changes_between_members_as_percent_of_their_mean_size": 11.2}, "rev-vdW-DF2 against r²SCAN+rVV10": {"on_each_member's_sign": {"agree": 8, "disagree": 0}, "on_each_pair's_order": {"agree": 26, "disagree": 0, "too_close_to_tell": 2}, "mean_difference": 0.107, "mean_absolute_difference_as_percent_of_the_mean_size": 13.2, "mean_absolute_difference_in_changes_between_members_as_percent_of_their_mean_size": 17.9}, "RPBE against r²SCAN+rVV10": {"on_each_member's_sign": {"agree": 5, "disagree": 2, "too_close_to_tell": 1}, "on_each_pair's_order": {"agree": 24, "disagree": 3, "too_close_to_tell": 1}, "mean_difference": 0.914, "mean_absolute_difference_as_percent_of_the_mean_size": 86.4, "mean_absolute_difference_in_changes_between_members_as_percent_of_their_mean_size": 47.1}}}]}